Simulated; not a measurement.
{"formula": "V2RuRh", "space_group": "C2/m", "property": "Bader charges", "method": {"name": "r²SCAN, with Bader's analysis of the density", "program": "our DFT code", "known_error": "In our tests on over 100 crystals, our DFT code's and VASP's mean charges of an element differed by 0.01 e in the median, and by about 0.3 e at most, in perchlorates, where our DFT code's match a calculation with all the electrons."}, "notes": ["A Bader charge is not an oxidation state: in a salt it's usually smaller, and in an alloy it also counts how the atoms share the space.", "Our own script averages the atoms' charges, and gives any maximum of the density on a bond between two like atoms of a non-metal or metalloid to those atoms.", "Electrons between the atoms, as in an electride, count as an atom's unless the density has a maximum there.", "The remaining notes are on the crystal's structure and ground state.", "r²SCAN can give a metal moments that are too large, or that the real one lacks, and can choose the wrong order."], "values": {"mean_charges_e": {"V": 1.08, "Ru": -1.01, "Rh": -1.15}, "mean_basin_volumes_Å3": {"V": 9.5, "Ru": 17.4, "Rh": 17.5}}, "structure": {"cell": {"a": 8.77, "b": 5.661, "c": 4.376, "beta": 97.27}, "sites": [["V", "8j", 0.1073, 0.246, 0.2152], ["Ru", "4i", 0.1407, 0, 0.7224], ["Rh", "4i", 0.3598, 0, 0.2842]], "relaxed_in": "r²SCAN", "starting_structure": "a calculated one from the Alexandria database"}, "ground_state": {"method": "r²SCAN", "program": "our DFT code", "energy_above_hull_meV_per_atom": 5, "magnetic_order": "antiferromagnetic"}, "run_times": {"this_property": ["Our DFT code, r²SCAN single point with Bader charges (16 atoms, 500 k-points, spin-polarised): 89 s on 16 vCPUs (AMD EPYC)."]}}